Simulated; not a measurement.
{"formula": "Li2CuF6", "space_group": "Pnnm", "property": "electric field gradients and quadrupole couplings", "method": {"name": "r²SCAN", "program": "dft", "known_error": "In our tests on 74 crystals, none a known magnet or with a U, 83 quadrupole couplings lay typically 10% from the measured ones, but small ones can be far off, and in four salts with nearly degenerate d orbitals Fe's Mössbauer splittings were mostly 1.6 to 3 times too large."}, "notes": ["The gradients are for atoms at rest. Vzz is the tensor's principal value of largest size. A coupling is the size of eQVzz/h, for the isotope's tabulated quadrupole moment Q (Stone, IAEA, INDC(NDS)-0833, 2021). A site's number counts its element's sites in the structure's order.", "The gradients are those of the magnetic state, whose order, uneven filling of the orbitals or slight distortion can give a site a gradient or an asymmetry that the structure's symmetry forbids. Where it makes a site's atoms differ, the largest is given. An NQR line leaves out the hyperfine field of that order, which would split it.", "The remaining notes are on the crystal's structure and ground state.", "r²SCAN can choose the wrong magnetic order, or give one to a crystal that really has none."], "caution": "The crystal's structure or ground state is in some doubt; see the notes after the results.", "structure": {"cell": {"a": 4.703, "b": 4.889, "c": 8.344}, "sites": [["Li", "4e", 0, 0, 0.2073], ["Cu", "2c", 0, 0.5, 0], ["F", "4g", 0.2117, 0.2059, 0], ["F", "8h", 0.2166, 0.6671, 0.1582]], "relaxed_in": "r²SCAN", "starting_structure": "a calculated one from the Alexandria database"}, "values": {"sites": {"Li": {"Vzz_1e21_V_per_m2": -0.066, "asymmetry": 0.67, "isotope": "7Li", "quadrupole_coupling_size_MHz": 0.064, "highest_NQR_line_MHz": 0.034}, "Cu": {"Vzz_1e21_V_per_m2": 12.0, "asymmetry": 0.06, "Vzz_axis": "towards a neighbouring F", "isotope": "63Cu", "quadrupole_coupling_size_MHz": 64.1, "highest_NQR_line_MHz": 32.1}, "F1": {"Vzz_1e21_V_per_m2": 27.1, "asymmetry": 0.05}, "F2": {"Vzz_1e21_V_per_m2": 18.3, "asymmetry": 0.24}}}, "ground_state": {"method": "r²SCAN", "program": "dft", "energy_above_hull_meV_per_atom": 24, "magnetic_order": "antiferromagnetic", "kind_of_order_is_decided_in_this_method": false}, "notes_on_the_results": {"notes": ["Among the atoms of Cu, Vzz lies along 2 different directions.", "By Löwdin's projections, Cu's d orbitals hold 8.71 electrons, and dxy + dx²−y² − (dxz + dyz)/2 − dz² is +0.29, with z along the axis of Vzz. These counts move charge from anions to cations, so they compare only between sites with like neighbours, and to about 0.03 electron. A positive imbalance makes Vzz more positive, but uneven p orbitals, which aren't counted, often outweigh it.", "The remaining notes are on the crystal's structure and ground state.", "The crystal's relaxation began in space group P2_1/c with 18 atoms in the primitive cell, and ended within 0.03 Å of the higher symmetry of space group Pnnm.", "The magnetic order is undecided, since the lowest states are too close to rank with confidence.", "Without a U, the gap in r²SCAN of a compound with moments on an open d shell can be several times too narrow."]}, "run_times": {"this_property": ["r²SCAN single point with electric field gradients (36 atoms, 96 k-points, spin-polarised): 35 s on 16 vCPUs (AMD EPYC).", "r²SCAN single point (36 atoms, 96 k-points, spin-polarised): 37 s on 16 vCPUs (AMD EPYC).", "Together these used 19 vCPU-minutes."]}}